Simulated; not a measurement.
{"formula": "Y2NiIr2", "space_group": "C2/c", "property": "electric field gradients and quadrupole couplings", "method": {"name": "r²SCAN", "program": "our DFT code", "known_error": "These runs use's own PAW data, which differ from the ground state's."}, "notes": ["The gradients are for atoms at rest. Vzz is the tensor's principal value of largest size. A coupling is the size of eQVzz/h, for the isotope's tabulated quadrupole moment Q (Stone, IAEA, INDC(NDS)-0833, 2021).", "Spin–orbit coupling is left out, which can move the gradients at and beside Ir. In our tests it moved some heavy elements' by next to nothing, and Bi's in Bi₂Se₃ by over half."], "caution": "Some of these results are doubtful; see the notes after them.", "structure": {"cell": {"a": 9.45, "b": 5.348, "c": 7.846, "beta": 104.81}, "sites": [["Y", "8f", 0.1485, 0.139, 0.1514], ["Ni", "4e", 0, 0.6439, 0.25], ["Ir", "8f", 0.1307, 0.3678, 0.504]], "relaxed_in": "r²SCAN", "starting_structure": "a calculated one from the Alexandria database"}, "values": {"sites": {"Y": {"Vzz_1e21_V_per_m2": 7.65, "asymmetry": 0.63}, "Ni": {"Vzz_1e21_V_per_m2": -1.34, "asymmetry": 0.97, "isotope": "61Ni", "quadrupole_coupling_size_MHz": 5.26, "highest_NQR_line_MHz": 3.01}, "Ir": {"Vzz_1e21_V_per_m2": -32.7, "asymmetry": 0.61, "Vzz_axis": "towards a neighbouring Ir", "isotope": "191Ir", "quadrupole_coupling_size_MHz": 646, "highest_NQR_line_MHz": 342}}}, "ground_state": {"method": "r²SCAN", "program": "our DFT code", "energy_above_hull_meV_per_atom": 86, "magnetic_order": "none"}, "notes_on_the_results": {"notes": ["By Löwdin's projections in our DFT code, Ir's d orbitals hold 8.14 electrons, and dxy + dx²−y² − (dxz + dyz)/2 − dz² is +0.19, with z along the axis of Vzz. These counts move charge from anions to cations, so they compare only between sites with like neighbours, and to about 0.03 electron. A positive imbalance makes Vzz more positive, but uneven p orbitals, which aren't counted, often outweigh it.", "The gradient at Ir is less sure than the known error says.", "The gradient at Ni is less sure than the known error says. In our repeats of gradients over 0.3 × 10²¹ V/m² that passed our other checks, our DFT code's and VASP's sizes differed by over a quarter at 17 of 48 sites of Ni, against 4% of the sites of most other elements.", "At Y and Ni, a coarser mesh of k-points may change the gradient by up to a quarter, or by 0.04 × 10²¹ V/m² where it is small.", "Where the asymmetry is near 1, Vzz's sign and axis say little."]}, "run_times": {"this_property": ["Our DFT code, r²SCAN single point with electric field gradients (10 atoms, 2,250 k-points): 1.9 min on 16 vCPUs (Intel Xeon).", "Our DFT code, r²SCAN single point with electric field gradients on a coarser k-mesh as a check (10 atoms, 1,008 k-points): 2.5 min on 4 vCPUs (Intel Xeon).", "Our DFT code, r²SCAN single point (10 atoms, 486 k-points): 30 s on 16 vCPUs (Intel Xeon).", "Together these used 48 vCPU-minutes."]}}